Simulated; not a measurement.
{"series": "Core levels after adsorption of light diatomic gases on bare monoclinic HfO₂(001)", "what_changes": "the molecule", "about": "These values are gathered from the members' own records, and the series may have further members that aren't given here. A pair of members is compared in the methods that have both. The methods disagree on it if two put it in opposite orders, each by more than any stated margin, and it's otherwise too close to tell if one is within that margin. Signs are counted likewise. A percentage is null where the mean size is within the margin. Agreement between methods doesn't show that they're right.", "quantities": [{"quantity": "shift of the named atom's line from the free molecule's, in eV", "methods_and_checks": ["Plane-wave PAW DFT in VASP 6.6.1, as the difference of total energies with and without a core hole, corrected on a surface for the hole's periodic images. Each functional takes the same structure, which r²SCAN+rVV10 in our DFT code relaxed, mostly from a learned potential's proposal. Each element's binding energies are tied to one measured line, so the functionals' agreement on their size shows little, and it's their changes between members that test them. The runs have a frozen core, and on our test molecules r²SCAN's 2p shifts of Al, Si, P and S were on average 6 to 7% larger than all-electron PySCF's, by up to 0.6 eV, and some metals' were off by as large a share or more. A small shift whose initial- and final-state parts nearly cancel can be off by a larger one. A member with unlike atoms of an element gives the sort that its note names. Unless the quantity names an element, that atom can be of another element from one member to the next, as the one that binds comes first. Outside metals each face has its own zero, its vacuum level, so a change of binding energy between faces includes that of their potentials, and spectra wouldn't show it as it stands. Members can differ in their site and coverage, and their own records have the known errors."], "members": [{"member": "N2", "note": "1s of N in N2, bonded to N, and to Hf of the surface; counted from free N2's N bonded to N; its own record has a doubt; its sort is unchecked against measurements. Its energy was slow to settle, probably as electrons drifted into a level that the hole pulls down, so every functional's value may include some or all of that transfer. Its values, but for PBEsol's, are from a second start, which stops sooner, with less transfer of electrons, and where a transfer is real the first may be the better.", "HSE06": -1.03, "PBEsol": -1.64}, {"member": "CO", "note": "1s of O in CO, bonded to C, and to Hf of the surface; counted from free CO's O bonded to C; its sort is unchecked against measurements", "r²SCAN": -4.66, "HSE06": -4.61, "PBEsol": -4.69}]}, {"quantity": "shift from the substrate's own line, of a surface atom that the species has changed, in eV", "methods_and_checks": ["Plane-wave PAW DFT in VASP 6.6.1, as the difference of total energies with and without a core hole, corrected on a surface for the hole's periodic images. Each functional takes the same structure, which r²SCAN+rVV10 in our DFT code relaxed, mostly from a learned potential's proposal. Each element's binding energies are tied to one measured line, so the functionals' agreement on their size shows little, and it's their changes between members that test them. The runs have a frozen core, and on our test molecules r²SCAN's 2p shifts of Al, Si, P and S were on average 6 to 7% larger than all-electron PySCF's, by up to 0.6 eV, and some metals' were off by as large a share or more. A small shift whose initial- and final-state parts nearly cancel can be off by a larger one. A member with unlike atoms of an element gives the sort that its note names. Unless the quantity names an element, that atom can be of another element from one member to the next, as the one that binds comes first. Outside metals each face has its own zero, its vacuum level, so a change of binding energy between faces includes that of their potentials, and spectra wouldn't show it as it stands. Members can differ in their site and coverage, and their own records have the known errors."], "members": [{"member": "N2", "note": "4f7/2 of surface Hf bonded to 5 O, and to N of the species; its sort is unchecked against measurements", "r²SCAN": 0.12, "HSE06": 0.14, "PBEsol": 0.13}, {"member": "CO", "note": "4f7/2 of surface Hf bonded to 4 O, and to O of the species; its sort is unchecked against measurements", "r²SCAN": 0.08, "HSE06": 0.1, "PBEsol": 0.11}], "agreement": {"margin": 0.1, "all methods": {"on_each_member's_sign": {"agree": 1, "disagree": 0, "too_close_to_tell": 1}, "on_each_pair's_order": {"agree": 0, "disagree": 0, "too_close_to_tell": 1}}, "HSE06 against r²SCAN": {"on_each_member's_sign": {"agree": 1, "disagree": 0, "too_close_to_tell": 1}, "on_each_pair's_order": {"agree": 0, "disagree": 0, "too_close_to_tell": 1}, "mean_difference": 0.02, "mean_absolute_difference_as_percent_of_the_mean_size": null, "mean_absolute_difference_in_changes_between_members_as_percent_of_their_mean_size": null}, "PBEsol against r²SCAN": {"on_each_member's_sign": {"agree": 1, "disagree": 0, "too_close_to_tell": 1}, "on_each_pair's_order": {"agree": 0, "disagree": 0, "too_close_to_tell": 1}, "mean_difference": 0.02, "mean_absolute_difference_as_percent_of_the_mean_size": null, "mean_absolute_difference_in_changes_between_members_as_percent_of_their_mean_size": null}}}]}